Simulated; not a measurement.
{"formula": "Sc2IrO6", "space_group": "P4_2/mnm", "property": "dielectric response", "method": {"name": "r²SCAN finite displacements for the vibrations and the Born charges, by forces and Berry phases, and HSE06 perturbation theory for the electronic permittivity, at 0 K, in its magnetic order and averaged over that order's domains", "program": "dft", "known_error": "In our tests of this method on magnetic insulators in which HSE06 gave a value, most of them with a U, the electronic permittivity was typically 5% from the measured one (12 crystals, whose mean errors reached 10%), and the static one typically 7% (15, many measured at room temperature, whose mean errors reached 21%), but no tested crystal had a moment on a 4d or 5d metal."}, "notes": ["Perturbation theory here doesn't take r²SCAN with spin, so the electronic permittivity is HSE06's, on the same structure.", "The indices and the reflectance, at normal incidence, hold well below the gap and above the vibrations, and the polarisability is by Clausius and Mossotti's relation. A single permittivity is a mean over directions, and the single index and the reflectance follow from the mean electronic permittivity. The principal indices are listed lowest first, and the birefringence is their spread.", "Tensors have x along a and y in the plane of a and b, and a Born tensor is that of the atom at its site's listed position, with a row for each direction of the field. An element's sites are numbered in the structure's order.", "The listed frequencies are harmonic, at Γ and transverse, with each degenerate set given once. Stability away from Γ wasn't calculated.", "The remaining notes are on the crystal's structure and ground state.", "The ground state's band edges weren't searched for again with spin–orbit coupling, so its gap with that may be too wide. The ground state's two gaps alone don't show whether spin–orbit coupling has inverted the bands.", "The magnetic orders were compared without spin–orbit coupling, which is strong on Ir, and can change which is lowest.", "r²SCAN can choose the wrong magnetic order, or give one to a crystal that really has none."], "caution": "Some of these results are doubtful; see the notes after them.", "values": {"static_permittivity": 26.2, "electronic_permittivity": 6.55, "ionic_permittivity": 19.7, "refractive_index": 2.56, "principal_refractive_indices": [2.554, 2.562, 2.562], "birefringence": 0.008, "reflectance_below_the_gap": 0.192, "electronic_polarisability_Å3_per_formula_unit": 16.3, "static_permittivity_tensor": [[26.1, 0, 0], [0, 26.1, 0], [0, 0, 26.3]], "electronic_permittivity_tensor": [[6.56, 0, 0], [0, 6.56, 0], [0, 0, 6.52]], "born_charges_e": [{"site": "Sc", "mean": 4.92, "tensor": [[4.74, 0.88, 0], [0.88, 4.74, 0], [0, 0, 5.28]]}, {"site": "Ir", "mean": 7.12, "tensor": [[6.75, 0.69, 0], [0.69, 6.75, 0], [0, 0, 7.87]]}, {"site": "O1", "mean": -2.87, "tensor": [[-3.24, -2.0, 0], [-2.0, -3.24, 0], [0, 0, -2.11]]}, {"site": "O2", "mean": -2.81, "tensor": [[-2.44, -1.27, -1.05], [-1.27, -2.44, -1.05], [-0.57, -0.57, -3.55]]}], "infrared_active_frequencies_cm-1": [100, 204, 280, 289, 318, 348, 382, 432, 497, 534, 552, 677], "permittivity_that_each_adds": [0.06, 4.92, 1.73, 3.09, 2.58, 0.06, 3.05, 0.71, 0.32, 0.75, 2.24, 0.15], "other_optical_frequencies_cm-1": [105, 138, 152, 161, 232, 233, 269, 271, 312, 327, 345, 364, 386, 392, 412, 427, 495, 520, 559, 582, 605, 631, 743, 772, 783], "highest_polar_longitudinal_frequency_cm-1": 780}, "structure": {"cell": {"a": 4.741, "c": 9.351}, "sites": [["Sc", "4e", 0, 0, 0.3332], ["Ir", "2a", 0, 0, 0], ["O", "4f", 0.2887, 0.2887, 0], ["O", "8j", 0.3097, 0.3097, 0.3467]], "relaxed_in": "r²SCAN", "starting_structure": "a calculated one from the Alexandria database"}, "ground_state": {"method": "r²SCAN", "program": "dft", "energy_above_hull_meV_per_atom": 47, "magnetic_order": "antiferromagnetic"}, "notes_on_the_results": {"notes": ["Of the 19.7 that the ions add to the mean permittivity, 4.92 comes from the vibration at 204 cm⁻¹ (kinetic energy 61% Sc and 32% O), 3.09 from that at 289 cm⁻¹ (75% Sc and 17% Ir) and 3.05 from that at 382 cm⁻¹ (72% O and 28% Ir). The polar vibrations' mean frequency, weighted by what each adds and taken over inverse squares, is 286 cm⁻¹.", "The lowest optical vibration's kinetic energy is 71% Ir, 17% Sc and 12% O, and the highest one's 99% O.", "Spin–orbit coupling may invert the bands, and these values, which leave it out, could then be far off.", "Where the gap without exact exchange is narrow or closed, as it is here, HSE06's electronic permittivity can be far off.", "The structure's symmetry forbids piezoelectricity.", "A comparison in PBEsol, with a U of 2.5 eV on Ir, on the crystal relaxed again, gave no result. In PBEsol+U the least direct gap is only 0.21 eV, under our limit of 0.3 eV, below which the response to a field may not be converged. That relaxation, and any run in PBEsol with phonons or Berry phases, count in this record's times, but not in its values.", "The remaining notes are on the crystal's structure and ground state.", "Without a U, the gap in r²SCAN of a compound with moments on an open d shell can be several times too narrow."]}, "run_times": {"this_property": ["r²SCAN finite-difference Γ-point phonons with their ground state (36 atoms, 96 k-points, spin-polarised): 24 min on 16 vCPUs (Intel Xeon).", "r²SCAN single point with Berry-phase polarisation, 25 runs (36 atoms, 144 k-points, spin-polarised): 35 s to 2.4 min each on 16 vCPUs, summing to 33 min.", "HSE06 single point (36 atoms, 24 k-points, spin-polarised): 54 s on 16 vCPUs (AMD EPYC).", "HSE06 DFPT permittivity and Born charges with their ground state (36 atoms, 24 k-points, further k-points of its own for the field's response, spin-polarised): 11 min on 32 vCPUs (AMD EPYC).", "PBEsol+U single point, 6 runs (36 atoms, 24 k-points, spin-polarised): 38 to 64 s each on 4 vCPUs (Intel Xeon), summing to 5.0 min.", "PBEsol+U single point, 2 runs (36 atoms, spin-polarised): 16 s (96 k-points) and 21 s (128 k-points) on 16 vCPUs (AMD EPYC).", "PBEsol+U search for the lowest filling of the orbitals (36 atoms, 8 k-points, spin-polarised, light settings): 39 s on 4 vCPUs (Intel Xeon).", "PBEsol+U relaxation (36 atoms, 54 k-points, spin-polarised, 5 steps): 24 s on 16 vCPUs (AMD EPYC).", "PBEsol+U single point with band energies, 3 runs (36 atoms, 96 k-points, spin-polarised): from 19 s (bands at 14 k-points) to 61 s (bands at 90 k-points) on 16 vCPUs (AMD EPYC), summing to 1.8 min.", "Together these used 22 vCPU-hours."]}}